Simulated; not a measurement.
{"formula": "CrV16O41", "space_group": "Pmm2", "property": "effective masses", "method": {"name": "r²SCAN+U+rVV10 without spin–orbit coupling or phonons, as the bare bands' conductivity masses, averaged over each edge's carriers at 300 K", "program": "The DFT code and BoltzTraP2 26.3.1"}, "notes": ["A carrier's mass is the harmonic mean over directions.", "The distance to the next band is the least at one k-point, among the states within 0.1 eV of the edge.", "A density-of-states mass is that of one band with both spins which would hold as many carriers.", "The moments are held in their order, which a real crystal may have lost at 300 K. Another order, even of nearly the same energy, can halve or double a heavy mass.", "Values are capped at 50 mₑ. A heavier mass is only rough, and the interpolation's noise can make it far too light.", "The calculated cell is nearly 4 copies of a smaller one. That folds the bands, so the next band can be the same one, brought from another wavevector.", "These masses can depend strongly on the U, and with the same U two codes differed by a quarter in one of our tests. Real carriers in such a crystal may hop as small polarons, which are left out.", "The remaining notes are on the crystal's structure and ground state.", "In our tests on oxides, the gap in r²SCAN with a U missed measured ones by 0.5 eV on average, and was about as often too wide as too narrow.", "r²SCAN+U+rVV10 can choose the wrong magnetic order, or give one to a crystal that really has none."], "caution": "Some of these results are doubtful; see the notes after them.", "structure": {"cell": {"a": 11.517, "b": 14.336, "c": 4.299}, "sites": [["Cr", "1a", 0, 0, -0.0038], ["V", "2e", 0.3508, 0, 0.0195], ["V", "2f", 0.3524, 0.5, 0.0152], ["V", "4i", 0.1494, 0.3769, 0.2451], ["V", "4i", 0.1581, 0.1319, 0.2745], ["V", "4i", 0.3519, 0.2522, 0.0266], ["O", "1a", 0, 0, 0.635], ["O", "1c", 0.5, 0, 0.109], ["O", "1d", 0.5, 0.5, 0.1266], ["O", "2e", 0.1588, 0, 0.1365], ["O", "2e", 0.3475, 0, 0.6525], ["O", "2f", 0.1841, 0.5, 0.1327], ["O", "2f", 0.3548, 0.5, 0.6489], ["O", "2g", 0, 0.1212, 0.1496], ["O", "2g", 0, 0.3768, 0.1428], ["O", "2h", 0.5, 0.2465, 0.1397], ["O", "4i", 0.1486, 0.3777, 0.6119], ["O", "4i", 0.1559, 0.1372, 0.6417], ["O", "4i", 0.1842, 0.255, 0.1409], ["O", "4i", 0.3189, 0.1222, 0.1336], ["O", "4i", 0.323, 0.3759, 0.1267], ["O", "4i", 0.3563, 0.2511, 0.6607]], "relaxed_in": "r²SCAN+U+rVV10 (U = 1 eV on Cr and 1 eV on V)", "starting_structure": "a calculated one from the Materials Project"}, "values": {"electron_mass_mₑ": 6.4, "electron_masses_by_direction_mₑ": {"along b": 2.8, "along c": 8.9, "along a": "over 50"}, "electron_density_of_states_mass_mₑ": 3.8, "effective_density_of_conduction_states_at_300_K_per_cm3": 1.9e+20, "distance_to_the_next_conduction_band_of_its_spin_eV": 0.02, "distance_to_the_conduction_bottom_of_the_other_spin_eV": 0.05, "hole_mass_mₑ": 13, "hole_masses_by_direction_mₑ": {"along c": 8.1, "along a": 10, "along b": "over 50"}, "hole_density_of_states_mass_mₑ": 4.0, "effective_density_of_valence_states_at_300_K_per_cm3": 2e+20, "distance_to_the_next_valence_band_of_its_spin_eV": 0.04, "distance_to_the_valence_top_of_the_other_spin_eV": 1.98}, "ground_state": {"method": "r²SCAN+U+rVV10", "program": "dft", "energy_above_hull_meV_per_atom": 62, "magnetic_order": "ferromagnetic", "kind_of_order_is_decided_in_this_method": false}, "notes_on_the_results": {"notes": ["Electrons: 2.83 mₑ along b, 8.94 along c and 190 along a, with a harmonic mean of 6.37. Their density-of-states mass, that of one band with both spins which would hold as many carriers as all their valleys do, is 3.80 mₑ. At the edge's own wavevector, the next band of its spin lies 0.14 eV higher. Among the states within 0.1 eV of the edge, that vertical distance falls to about 0.02 eV. The other spin's edge lies about 0.05 eV higher.", "Holes: 8.12 mₑ along c, 10.1 along a and 460 along b, with a harmonic mean of 13.4. Their density-of-states mass, that of one band with both spins which would hold as many carriers as all their valleys do, is 3.99 mₑ. At the edge's own wavevector, the next band of its spin lies 0.11 eV lower. Among the states within 0.1 eV of the edge, that vertical distance falls to about 0.04 eV. The other spin's edge lies about 1.98 eV lower.", "The gap of these bands, 0.15 eV, is well under HSE06's, 0.53, but HSE06 can overstate the gaps of such compounds, so either may be the nearer.", "The real crystal may be a metal, without these band edges.", "The remaining notes are on the crystal's structure and ground state.", "The magnetic order is undecided, since the lowest states are too close to rank with confidence."], "on_the_method": {"known_error": "We have no test on magnets or on bands as narrow as its electrons' and holes', whose masses depend strongly on the functional and the U, and whose real carriers often hop as small polarons."}}, "run_times": {"this_property": ["r²SCAN+U+rVV10 single point with band energies, 7 runs (58 atoms, 56 k-points, spin-polarised): from 2.6 min (bands at 24 k-points) to 11 min (bands at 160 k-points) on 16 vCPUs (Intel Xeon), summing to 55 min.", "BoltzTraP2, band interpolation and Boltzmann transport (58 atoms, 13 bands, 175 irreducible k-points): 3 s on 4 vCPUs (AMD EPYC).", "Together these used 15 vCPU-hours."]}}